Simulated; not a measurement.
{"step": "Co(Me-amd)2* → Co(CH3NC(CH3)NCH2)(Me-amd)* + H*", "covered_by": "CH3*, 8 in the cell, or 5.1 a nm²", "abbreviations": {"Me-amd": "N,N'-dimethylacetamidinate, C4H9N2"}, "face": "CoSi(100)", "about": "Part of a network of reactions for the thermal atomic layer deposition of CoSi on itself. The slab was cut from the crystal at rev-vdW-DF2's lattice (a = 4.419 Å), and is 7.5 Å thick, with its lowest 50% of atoms held and Co and Si outermost. In rev-vdW-DF2 it had the lowest surface energy, by only 1 to 3%, of 29 endings of 6 low-index faces that aren't polar, each in its smallest cell, at chemical potentials midway between those of the film's equilibria with its two neighbouring solids. In rev-vdW-DF2's tests of this slab with Cl, CO and an adatom, a finer k-mesh than the energies' moved an energy of adsorption by up to 0.008 eV (0.5%), a wider cell (where the site was the same) by 0.005 eV (0.3%), and more held layers by 0.01 eV (0.7%), where the percentages are of those energies' mean size. The clean slab has no moment in rev-vdW-DF2, but r²SCAN+rVV10 has a magnetic state that is 20 meV an atom lower, which isn't used.", "method": "Plane-wave PAW DFT in our DFT code. rev-vdW-DF2 made the structures and vibrations, from starts that learned potentials proposed, and r²SCAN+rVV10, optB88-vdW and RPBE are single points on those structures. optB88-vdW is close kin to rev-vdW-DF2, so their agreement shows little. RPBE has no dispersion, so it binds large fragments too weakly, to the slab and to each other. A star marks what is adsorbed. Energies are electronic, with no zero-point energy unless they say so. PET-MAD ran with D3 dispersion. The slab is Co64Si64, with its lowest 64 atoms held, in a cell of 1.56 nm² by 25 Å, with a dipole correction. Its k-mesh is 2×2 shifted for structures and 2×2 shifted for energies, which are extrapolated from a Gaussian smearing of 0.2 eV. Each energy had a search for lower electronic states. rev-vdW-DF2's also tested for a magnet, and the other methods have spin only where it found one. In a bond or a structure the slab's atoms are marked (s) and the layer's (l), and z is from the slab's highest atom under the layer alone. Atoms count as bonded within 1.22 times the sum of their covalent radii plus 0.1 Å, and hollows of different stacking aren't told apart. Wavenumbers are with the slab held still, so by the reduced mass the stretch of a bond to one of its atoms is too low, by up to about half where that atom is much the lighter. The layer is held still too, so the stretch of a heavy atom's bond to one of its light atoms can be several times too low. The layer's copies are spectators, and whatever the equation names is added to them. Every structure has that same count, which stay whole on the slab but are arranged anew, and its energy is taken against the layer alone, as its own search arranged it, which needn't be the lowest way. What is added can squeeze the spectators into the rest of a small cell, which can cost more than on a wide face at this coverage. Only a metal atom that is added, bare or in a complex, may bond to spectators, and not if one of its ligands is their like. Any other bond to one counts as another species, and so as another step. Whether such a layer would form, or last at a process's temperature, isn't tested here. Each reactant and product is at its lowest found, in a cell of its own with the whole layer. But Co(Me-amd)2* was sought by landing the free molecule, so a lower form may lie behind a barrier. A path may pass through such a form, and the values still count from the given one.", "the_layer_alone_in_rev-vdW-DF2": {"copies_by_their_bonds": {"C to 1 Co and 1 Si; H to 1 Co": 8}}, "search": "The learned potential PET-MAD began 18 scans and 40 guesses with the bonds half made, tried tops in 64 further arrangements of the spectators, and refined the lowest. A further search put DFT's top on the clean face among the spectators. Another search began from a low pose of Co(Me-amd)2* that DFT had relaxed. DFT tried only the lowest few paths, and a lower one may exist. Moves between sites, of the spectators too, are taken to be faster than the step.", "known_errors": ["Against 15 barriers of small molecules on Ru, Rh, Ir and NiAl, derived from measurements (three are those of functionals that match molecular beams, one of them RPBE), the mean absolute error was 0.41 eV (46% of the mean size) in rev-vdW-DF2, 0.50 (55%) in r²SCAN+rVV10, 0.35 (39%) in optB88-vdW and 0.16 (18%) in RPBE. On average rev-vdW-DF2 put the 7 from the gas 0.56 eV (77%) too low, the 5 splittings on the surface 0.29 eV (31%) too low and the 3 recombinations 0.28 eV (22%) too high. In rev-vdW-DF2, 29 differences between them of over 0.2 eV (0.87 on average) were 58% off, and 86% had the right sign. So rev-vdW-DF2 missed our pass mark (0.2 eV and 25%, with differences under 50% off and 85% right in sign). RPBE met it. Trends between faces are barely tested. No measured case had a halogen, a precursor or a large ligand, or was on Mo or a silicide.", "In all 26 whole reactions that were checked against tabulated enthalpies (of metal halides, carbonyls and RuO₄), all four methods put the way from the gaseous precursor to the film too far uphill, by a mean 1.6 to 1.9 eV a molecule (47% to 57% of the mean size). Their spread doesn't show this error, and how it's shared among the steps is unknown.", "That check is of clean faces. Among spectators only two values were checked, water's binding among O on Ru and CO's barrier to burning among O on Rh (with 0.44 of a layer, against the measured 0.5), and the mean absolute error was 0.18 eV (20% of the mean size) in rev-vdW-DF2, 0.33 (37%) in r²SCAN+rVV10, 0.18 (21%) in optB88-vdW and 0.27 (30%) in RPBE. These are too few for a pass.", "A lower arrangement may exist. A fragment that is no step's reactant has seldom had such a start.", "Of 161 random states and tops on covered faces, a search twice as long from another seed found one lower by over 0.1 eV for 29 (18%), by 1.12 eV at most, and only a higher one for 25. It found one for 1 of the 2 that had none.", "In 14 random cases with no spin in the narrower cells, VASP's r²SCAN+rVV10 gave the saddles' heights over their two ends within 0.008 eV of this program's on average (1.0% of their mean size), and 0.04 eV at worst."], "outcome": "The top is a saddle that was converged on DFT's forces, with a negative curvature along its mode. DFT relaxations from its two sides gave the structures before and after it. Those could stop at 0.05 eV/Å, so either may be a shelf and no true minimum.", "top_above_the_reactants_eV": {"covered": {"rev-vdW-DF2": 1.15, "r²SCAN+rVV10": 1.18, "optB88-vdW": 1.26, "RPBE": 1.45, "range": "0.30 eV, 24% of their mean size (0.11 eV without RPBE)"}, "clean": {"rev-vdW-DF2": 0.71, "r²SCAN+rVV10": 0.68, "optB88-vdW": 0.87, "RPBE": 1.04}}, "top_above_the_free_molecule_eV": {"covered": {"rev-vdW-DF2": -1.91, "r²SCAN+rVV10": -1.71, "optB88-vdW": -2.08, "RPBE": 1.78, "range": "3.86 eV, 206% of their mean size (0.37 eV without RPBE)", "signs": "differ, but only by RPBE's"}, "clean": {"rev-vdW-DF2": -4.14, "r²SCAN+rVV10": -4.3, "optB88-vdW": -4.03, "RPBE": -1.39}}, "rise_of_the_top_from_the_clean_face_eV": {"rev-vdW-DF2": 2.24, "r²SCAN+rVV10": 2.59, "optB88-vdW": 1.95, "RPBE": 3.18, "range": "1.23 eV, 49% of their mean size (0.64 eV without RPBE)", "signs": "agree"}, "entrance": "PET-MAD pressed the molecule through the layer onto the slab and lifted it off in several ways, and DFT relaxed only the highest point of the lowest one or two, with the height of its centre held and springs that keep its bonds from stretching far, which can raise it. A point whose layer then moved by over 0.8 Å is passed over, so the easiest way in may be lower. It lay 3.2 Å from the slab, and at -0.10 eV against the free molecule in rev-vdW-DF2. So no clear barrier over the gas was seen, but the potential may hide one further in. The layer moved by up to 0.3 Å in that relaxation, so a point further in may lie higher.", "rates": {"about": "By transition-state theory, at kT/h over the highest in free energy of the top and the two sides, with no tunnelling, diffusion or count of equivalent paths. Where two fragments meet, a constant is per site, and is to be multiplied by both coverages. The adsorbate's atoms vibrate harmonically on a rigid slab, with imaginary modes and those under 50 cm⁻¹ raised to that, which understates the entropy of what is loosely bound. They leave out the layer's own vibrations and the entropy of its arrangements. The products apart have no energy here, so no rise to them is counted.", "°C": [200, 300, 400], "forward": {"rev-vdW-DF2_zero_point_change_to_the_top_eV": -0.19, "rev-vdW-DF2_prefactor_over_the_top_at_300_°C_per_s": "2.3e+12", "log10_rate_constant_per_s": {"rev-vdW-DF2": [2.1, 3.9, 5.2], "r²SCAN+rVV10": [1.8, 3.7, 5.0], "optB88-vdW": [0.9, 3.0, 4.4], "RPBE": [-1.1, 1.3, 3.0], "range": [3.2, 2.6, 2.2], "range_without_RPBE": [1.2, 0.9, 0.8]}}, "from_the_gas": {"about": "Of an ideal gas that is trapped at every collision, and then either leaves or takes this step, on 15 sites a nm². It assumes a free way to where the path begins, which may be a ready hole in the layer, so the real chance may be orders of magnitude lower.", "collisions_per_site_and_s_at_10_Pa": [5300.0, 4800.0, 4500.0], "log10_chance_per_collision_if_the_way_in_is_free": {"rev-vdW-DF2": [0.0, 0.0, 0.0], "r²SCAN+rVV10": [0.0, 0.0, -0.1], "optB88-vdW": [0.0, 0.0, 0.0], "RPBE": [-31.1, -27.8, -25.5], "range": [31.1, 27.8, 25.5], "range_without_RPBE": [0.0, 0.0, 0.1]}}}, "in_rev-vdW-DF2": {"apart": {"Co(Me-amd)2*": "Co to 3 Co and 2 Si; N to 1 Co (×2); N to 1 Si"}, "along_the_path": {"before": {"eV_against_the_top_on_the_structures_mesh": -1.11, "parting_C13–H14_Å": 1.1, "bonded": "Co to 3 Co and 2 Si; N to 1 Co (×2); N to 1 Si"}, "top": {"eV_against_the_top_on_the_structures_mesh": 0.0, "parting_C13–H14_Å": 1.74, "bonded": "Co to 3 Co and 2 Si; N to 1 Co (×2); H to 1 Co; N to 1 Si"}, "after": {"eV_against_the_top_on_the_structures_mesh": -0.18, "parting_C13–H14_Å": 2.57, "bonded": "Co to 3 Co and 2 Si; N to 1 Co (×2); H to 1 Co and 1 Si; N to 1 Si"}}, "at_the_top": {"bonds_to_the_slab_Å": {"Co1–Si(s)": [2.2, 2.2], "Co1–Co(s)": [2.54, 2.61, 2.64], "N12–Co(s)": [1.95], "H14–Co(s)": [1.64], "N21–Si(s)": [1.89], "N27–Co(s)": [2.02]}, "own_bonds_Å": {"Co1–N6": 1.89, "C2–N6": 1.47, "N6–C7": 1.32, "C7–C8": 1.5, "C7–N12": 1.38, "N12–C13": 1.35, "C17–N21": 1.46, "N21–C22": 1.33, "C22–C23": 1.51, "Co1–N27": 2.13, "C22–N27": 1.36, "N27–C28": 1.48}, "bader_charge_e": -1.01, "bader_charges_e": {"Co1": 0.07, "C2": 0.32, "N6": -1.09, "C7": 0.96, "C8": 0.01, "N12": -1.13, "C13": 0.42, "C17": 0.33, "N21": -1.37, "C22": 0.97, "C23": 0.02, "N27": -1.08, "C28": 0.29}, "work_function_eV": {"the_layer_alone": 3.96, "with_it": 3.22}, "wavenumbers_cm-1": "616i 82 95 110 118 135 147 155 161 171 178 194 211 225 234 245 259 262 269 299 315 322 352 361 380 383 418 438 450 526 531 557 562 602 609 623 733 805 810 907 949 961 999 1000 1012 1047 1066 1079 1090 1098 1112 1128 1130 1151 1177 1263 1335 1346 1350 1356 1377 1380 1400 1411 1416 1421 1431 1435 1436 1443 1444 1446 1462 1465 1485 1514 2907 2918 2932 2940 2942 2970 2986 2993 2994 3000 3004 3010 3014 3042 3072 3079 3100", "to_the_nearest_spectators_Å": ["H31–H(l) 1.95", "H14–C(l) 2.15", "H16–H(l) 2.21"], "structure_Å": "Co1 0.00 0.00 1.03; C2 -0.45 1.04 3.60; H3 -0.58 2.07 3.94; H4 -0.23 0.40 4.48; H5 -1.41 0.72 3.17; N6 0.59 0.91 2.58; C7 1.77 1.46 2.79; C8 2.12 2.25 4.02; H9 1.23 2.52 4.59; H10 2.64 3.17 3.75; H11 2.79 1.67 4.68; N12 2.75 1.24 1.83; C13 4.03 1.53 2.11; H14 4.63 2.75 1.02; H15 4.32 1.95 3.08; H16 4.76 0.92 1.58; C17 -4.25 -1.81 2.65; H18 -4.31 -2.79 3.16; H19 -4.40 -1.01 3.39; H20 -5.06 -1.77 1.91; N21 -2.98 -1.68 1.93; C22 -1.83 -1.84 2.59; C23 -1.88 -2.08 4.07; H24 -2.16 -3.13 4.27; H25 -0.92 -1.89 4.55; H26 -2.64 -1.45 4.55; N27 -0.66 -1.83 1.91; C28 0.55 -2.20 2.68; H29 0.89 -1.38 3.33; H30 1.35 -2.42 1.96; H31 0.38 -3.10 3.30; Co(s) -1.52 0.18 -0.99; Si(s) 0.72 -0.77 -0.90; Si(s) 0.08 1.89 -0.09; Co(s) 2.31 0.76 -0.01; Co(s) -0.76 -2.25 -0.07; Co(s) 5.37 3.81 0.03; Si(s) -2.96 -1.37 0.07; H(l) 0.37 -4.92 2.60; C(l) 5.67 4.38 1.94; H(l) 6.84 0.51 2.20"}}, "notes": ["Each method takes the free molecule at its own lowest spin, with 1 unpaired electron in rev-vdW-DF2, but 3 in r²SCAN+rVV10. On the surface they all began from rev-vdW-DF2's spin, so one that favours another may bind it too weakly, by up to several tenths of an eV.", "The two faces' tops are bound in unlike ways, so their difference includes a change of path.", "In RPBE the reactant lies above the free molecule at this structure, so barriers and rates from that state mean little there."], "doubts": ["Some of these results are doubtful; see the notes after them."], "notes_on_the_results": {"doubts": ["Co(Me-amd)2* has a moment, but r²SCAN+rVV10 would make the whole slab a magnet. So that method ran without spin, and its energy includes rev-vdW-DF2's change with spin, of -0.08 eV.", "Co(Me-amd)2* on the clean face has a moment, but r²SCAN+rVV10 would make the whole slab a magnet. So that method ran without spin, and its energy includes rev-vdW-DF2's change with spin, of -0.06 eV.", "The clean face's top has a moment, but r²SCAN+rVV10 would make the whole slab a magnet. So that method ran without spin, and its energy includes rev-vdW-DF2's change with spin, of -0.00 eV."]}, "run_times": ["a search for a fragment's layers with the learned potential PET-MAD (224 atoms): 8,632 s on 16 vCPUs (AMD EPYC).", "anneals by molecular dynamics, and relaxations with a learned potential, and not DFT (160 atoms): 104 s on one shared H100.", "relaxations with a learned potential, and not DFT (160 atoms): 1 s on one shared H100.", "rev-vdW-DF2 relaxation of a slab in our DFT code, 4 runs (160 atoms): 235 to 593 s each on 16 vCPUs (Intel Xeon).", "rev-vdW-DF2 single point on a slab in our DFT code, with a search for lower electronic states, 3 runs (160 to 191 atoms): 53 to 5,183 s each on 16 vCPUs (AMD EPYC, Intel Xeon).", "a search for a fragment's poses with the learned potential PET-MAD (159 atoms): 3,220 s on 16 vCPUs (AMD EPYC).", "a search for a step's saddles with the learned potential PET-MAD, 4 runs (159 to 191 atoms): 970 to 4,972 s each on 16 vCPUs (AMD EPYC, Intel Xeon).", "a search for a fragment's poses among spectators with the learned potential PET-MAD (191 atoms): 4,431 s on 16 vCPUs (Intel Xeon).", "rev-vdW-DF2 search for a saddle and its ends in our DFT code, with the learned potential PET-MAD choosing the steps, 2 runs (191 atoms): 1,102 to 5,568 s each on 16 vCPUs (AMD EPYC, Intel Xeon).", "r²SCAN+rVV10 single point on a slab in our DFT code, with a search for lower electronic states, 2 runs (160 to 191 atoms): 225 to 328 s each on 16 vCPUs (AMD EPYC, Intel Xeon).", "optB88-vdW single point on a slab in our DFT code, with a search for lower electronic states, 2 runs (160 to 191 atoms): 80 to 102 s each on 16 vCPUs (Intel Xeon).", "RPBE single point on a slab in our DFT code, with a search for lower electronic states, 2 runs (160 to 191 atoms): 67 to 97 s each on 16 vCPUs (Intel Xeon).", "rev-vdW-DF2 force constants of an adsorbate by finite differences in our DFT code, 6 runs (191 atoms): 1,128 to 4,294 s each on 16 vCPUs (Intel Xeon)."]}